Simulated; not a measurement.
{"formula": "Ba3AsN", "space_group": "C2/m", "property": "surface energy and band edges", "of": {"face": "(0 0 1)", "terminations": ["half a plane of Ba, with As at 0.15 Å beneath it as cut", "half a plane of Ba, with N at 1.47 Å beneath it as cut"]}, "method": {"name": "r²SCAN+rVV10 on a slab", "program": "dft"}, "notes": ["The cut leaves half of one plane on each side, and a face that ends in a whole plane can have very different values.", "The slab's two sides differ, so its energy and stress are their means, and any pair of numbers is in the order of the terminations.", "The slab is bare and stoichiometric. A learned potential (PET-OMat) chose its cut.", "The remaining notes are on the crystal's structure and ground state.", "The gap in r²SCAN+rVV10 is typically 20 to 30% too narrow, by our tests."], "caution": "Some of these results are doubtful; see the notes after them.", "values": {"mean_surface_energy_J_per_m2": null, "ionisation_energy_eV": null, "electron_affinity_eV": null}, "structure": {"cell": {"a": 12.582, "b": 7.268, "c": 6.623, "beta": 95.31}, "sites": [["Ba", "4i", 0.165, 0, 0.302], ["Ba", "8j", 0.0825, 0.2468, 0.7767], ["As", "4i", 0.335, 0, 0.7542], ["N", "2a", 0, 0, 0], ["N", "2c", 0, 0, 0.5]], "relaxed_in": "r²SCAN+rVV10", "starting_structure": "a calculated one from the Alexandria database", "slab": {"atoms": 30, "thickness_A": 19.8, "surface_cell": {"a": 7.26, "b": 7.26, "gamma": 120.0}}}, "ground_state": {"method": "r²SCAN+rVV10", "program": "dft", "energy_above_hull_meV_per_atom": 0, "magnetic_order": "none"}, "notes_on_the_results": {"notes": ["As cut, the slab has an electric field inside, from a polar cut or from charge that passes between its sides, and it wasn't relaxed. Another termination of this face needn't have one. Such a field tilts a slab's levels, and makes its energy depend on its thickness. So its figures are unreliable, and none is given as a value.", "The cut breaks 10.9 Ba–As (3.61 to 3.68 Å) and 6.6 Ba–N (2.60 to 2.75 Å) bonds per nm², besides 2.2 Ba–As (4.18 Å) contacts, for the two new faces together."], "on_the_method": {"known_error": "None applies, since it gives no value."}}, "run_times": {"this_property": ["The learned potential PET-OMat, first guess at the structure, which DFT may not use (10 atoms): 8 s on 4 vCPUs (Intel Xeon).", "The learned potential PET-OMat, screening and relaxations of candidate slabs, 4 runs (at most 128 atoms): from 44 s (1 face) to 5.8 min (12 faces) on 16 vCPUs (AMD EPYC), summing to 9.6 min.", "r²SCAN+rVV10 relaxation in a fixed cell, 4 runs (cell with vacuum): from 25 s (30 atoms, 9 k-points, 6 steps) to 78 s (40 atoms, 16 k-points, 6 steps) on 16 vCPUs (AMD EPYC), summing to 3.0 min.", "r²SCAN+rVV10 single point, 14 runs: from 10 s (30 atoms, 9 k-points, cell with vacuum) to 2.8 min (50 atoms, 48 k-points, cell with vacuum) on 16 vCPUs (AMD EPYC), summing to 9.9 min.", "r²SCAN+rVV10 single point, 4 runs (10 atoms): from 9 s (36 k-points) to 28 s (120 k-points) on 4 vCPUs (AMD EPYC), summing to 67 s.", "r²SCAN+rVV10 single point with band energies, 2 runs (40 atoms, 20 k-points, cell with vacuum): 59 s (bands at 16 k-points) and 77 s (bands at 20 k-points) on 16 vCPUs (AMD EPYC).", "r²SCAN+rVV10 single point with band energies, 2 runs (10 atoms, bands at 1 k-point): 8 s (36 k-points) and 9 s (50 k-points) on 4 vCPUs (AMD EPYC).", "HSE06 single point with band energies (10 atoms, 50 k-points, bands at 3 k-points): 18 s on 16 vCPUs (AMD EPYC).", "HSE06 single point, 2 runs (30 atoms, 9 k-points, cell with vacuum): 74 to 80 s each on 16 vCPUs (AMD EPYC).", "Together these used 7.5 vCPU-hours.", "These runs were for 5 cuts of its faces together."]}}